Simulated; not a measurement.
{"formula": "Y4NiRh3", "space_group": "Pmmm", "property": "Bader charges", "method": {"name": "r²SCAN, with Bader's analysis of the density", "program": "our DFT code", "known_error": "In our tests on over 100 crystals, our DFT code's and VASP's mean charges of an element differed by 0.01 e in the median, and by about 0.3 e at most, in perchlorates, where our DFT code's match a calculation with all the electrons."}, "notes": ["Sites are numbered by element in the order of the structure's list, and are given only where an element's atoms differ by 0.05 e or more.", "A Bader charge is not an oxidation state: in a salt it's usually smaller, and in an alloy it also counts how the atoms share the space.", "Our own script averages the atoms' charges, and gives any maximum of the density on a bond between two like atoms of a non-metal or metalloid to those atoms.", "Electrons between the atoms, as in an electride, count as an atom's unless the density has a maximum there."], "values": {"mean_charges_e": {"Y": 1.59, "Ni": -1.34, "Rh": -1.67}, "charges_of_unlike_sites_e": {"Rh1": -1.61, "Rh2": -1.7}, "mean_basin_volumes_Å3": {"Y": 14.8, "Ni": 22.1, "Rh": 25.6}}, "structure": {"cell": {"a": 3.383, "b": 4.833, "c": 9.667}, "sites": [["Y", "1a", 0, 0, 0], ["Y", "1c", 0, 0, 0.5], ["Y", "2r", 0, 0.5, 0.2478], ["Ni", "1f", 0.5, 0.5, 0], ["Rh", "1h", 0.5, 0.5, 0.5], ["Rh", "2s", 0.5, 0, 0.2498]], "relaxed_in": "r²SCAN", "starting_structure": "a calculated one from the Alexandria database"}, "ground_state": {"method": "r²SCAN", "program": "our DFT code", "energy_above_hull_meV_per_atom": 18, "magnetic_order": "none"}, "run_times": {"this_property": ["Our DFT code, r²SCAN single point with Bader charges (8 atoms, 576 k-points): 49 s on 4 vCPUs (AMD EPYC)."]}}